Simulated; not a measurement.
{"formula": "La2Ti2O7", "space_group": "P2_1", "property": "Pockels effect", "method": {"name": "r²SCAN perturbation theory for χ⁽²⁾, the Raman tensors, the Born charges and the vibrations at Γ, in a clamped cell at 0 K and at low optical frequency", "program": "The DFT code, with our own scripts for combining those by Veithen, Gonze and Ghosez's formula", "known_error": "In our tests on ten bulk crystals with gaps over 1.5 eV in r²SCAN, a main entry was typically 16% from the measured one and 0.6 to 1.3 times it, but three or four times off against films of AlN and GaN, and other entries were rougher."}, "notes": ["r is in Voigt's notation, with x along a, y along b and z normal to both. Symmetry gives the entries that aren't listed, and all change sign in the inverted crystal.", "Each largest value is over all polarisations of the light and directions of the field. The field's sense, which isn't given, is the one that makes r positive, and its parts' signs follow that.", "A field E changes the refractive index n by −n³rE/2.", "The electrons' and the ions' parts are given for the six largest entries only.", "The remaining notes are on the crystal's structure and ground state.", "In a wide-gap oxide of Ti, V, Nb, Ta, Mo or W, the gap in r²SCAN is typically 0 to 15% below the measured edge of absorption, by our tests."], "structure": {"cell": {"a": 7.784, "b": 5.564, "c": 13.078, "beta": 98.57}, "sites": [["La", "2a", 0.1474, 0, 0.0819], ["La", "2a", 0.2267, 0.5906, 0.4026], ["La", "2a", 0.2792, 0.0963, 0.6148], ["La", "2a", 0.3505, 0.5429, 0.8894], ["Ti", "2a", 0.0318, 0.5845, 0.6193], ["Ti", "2a", 0.0775, 0.0533, 0.8225], ["Ti", "2a", 0.4168, 0.5491, 0.1741], ["Ti", "2a", 0.4726, 0.0858, 0.379], ["O", "2a", 0.0334, 0.3308, 0.5178], ["O", "2a", 0.0297, 0.8959, 0.686], ["O", "2a", 0.0864, 0.7929, 0.9076], ["O", "2a", 0.1033, 0.3861, 0.7266], ["O", "2a", 0.1216, 0.2734, 0.9303], ["O", "2a", 0.1741, 0.6319, 0.1952], ["O", "2a", 0.2233, 0.0508, 0.3924], ["O", "2a", 0.2733, 0.6612, 0.5932], ["O", "2a", 0.3274, 0.0217, 0.8084], ["O", "2a", 0.3834, 0.2782, 0.1028], ["O", "2a", 0.4033, 0.7633, 0.0611], ["O", "2a", 0.4381, 0.4001, 0.3154], ["O", "2a", 0.476, 0.3302, 0.5197], ["O", "2a", 0.4897, 0.8919, 0.2704]], "relaxed_in": "r²SCAN", "starting_structure": "a measured one from the Crystallography Open Database"}, "values": {"largest_r_pm_per_V": 21.5, "largest_n3r_pm_per_V": 262, "largest_n3r_over_the_permittivity_along_the_field_pm_per_V": 4.89, "of_the_largest_r": {"light_polarised": "at θ = 89° from z and φ = 64° from x", "field": "at θ = 89° from z and φ = 58° from x", "electrons_part_pm_per_V": 1.36, "ions_part_pm_per_V": 20.2, "clamped_permittivity_along_the_field": 63.6, "vibrations_that_give_most": [{"frequency_cm-1": 46, "part_pm_per_V": 5.45, "kinetic_energy": "78% on La and 15% on O"}, {"frequency_cm-1": 158, "part_pm_per_V": 2.2, "kinetic_energy": "55% on O, 33% on La and 13% on Ti"}]}, "of_the_largest_n3r_over_the_permittivity": {"light_polarised": "along b", "field": "along b", "refractive_index": 2.296, "r_pm_per_V": 21.0, "electrons_part_pm_per_V": 1.44, "ions_part_pm_per_V": 19.6, "clamped_permittivity_along_the_field": 52.0, "vibrations_that_give_most": [{"frequency_cm-1": 46, "part_pm_per_V": 7.57, "kinetic_energy": "78% on La and 15% on O"}, {"frequency_cm-1": 158, "part_pm_per_V": 3.12, "kinetic_energy": "55% on O, 33% on La and 13% on Ti"}]}, "r_pm_per_V": {"r22": -21.0, "r61": -14.7, "r12": -6.02, "r32": -2.08, "r52": -0.66, "r63": -0.62, "r43": 0.54, "r41": -0.34}, "electrons_parts_pm_per_V": {"r22": -1.44, "r61": -0.64, "r12": -0.63, "r32": 0.19, "r52": -0.01, "r63": -0.01}, "ions_parts_pm_per_V": {"r22": -19.6, "r61": -14.1, "r12": -5.39, "r32": -2.28, "r52": -0.66, "r63": -0.61}, "refractive_indices_for_light_polarised": {"at θ = 1° from z and φ = 180° from x": 2.206, "along b": 2.296, "along a": 2.316}}, "ground_state": {"method": "r²SCAN", "program": "dft", "energy_above_hull_meV_per_atom": 0, "magnetic_order": "none"}, "notes_on_the_results": {"notes": ["The electrons' response keeps r²SCAN's own gap, which is about 3.3 eV on its k-mesh, though a mesh can miss the band edges. The cell is clamped, as above its acoustic resonances, so the part that a piezoelectric strain adds is left out.", "The product n³r is largest for about the same light and field as r."]}, "run_times": {"this_property": ["r²SCAN DFPT Raman tensors and χ⁽²⁾ with their ground state (44 atoms, 12 k-points, 24-point k-mesh for the density and further k-points of its own for the field's response): 10 min on 16 vCPUs (AMD EPYC).", "r²SCAN DFPT Γ-point phonons, permittivity and Born charges with their ground state (44 atoms, 18 k-points, further k-points of its own for the field's response): 3.8 min on 16 vCPUs (AMD EPYC).", "r²SCAN DFPT Γ-point phonons with their ground state (44 atoms, 72 k-points): 27 min on 16 vCPUs (AMD EPYC).", "Together these used 11 vCPU-hours."]}}